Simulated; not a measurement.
{"formula": "RuIr5", "space_group": "P4/mmm", "property": "electric field gradients and quadrupole couplings", "method": {"name": "r²SCAN", "program": "dft", "known_error": "In our tests on 74 crystals, 83 quadrupole couplings of various elements lay typically 10% from the measured ones, and within 25% four times in five, though small ones can be far off."}, "notes": ["Spin–orbit coupling is left out, which can move the gradients at and beside Ir. In our tests it moved some heavy elements' by next to nothing, and Bi's in Bi₂Se₃ by over half."], "caution": "Some of these results are doubtful; see the notes after them.", "values": {"sites": null}, "structure": {"cell": {"a": 2.709, "c": 11.511}, "sites": [["Ru", "1a", 0, 0, 0], ["Ir", "1d", 0.5, 0.5, 0.5], ["Ir", "2g", 0, 0, 0.3332], ["Ir", "2h", 0.5, 0.5, 0.164]], "relaxed_in": "r²SCAN", "starting_structure": "a calculated one from the Alexandria database"}, "ground_state": {"method": "r²SCAN", "program": "dft", "energy_above_hull_meV_per_atom": 14, "magnetic_order": "none"}, "notes_on_the_results": {"notes": ["The gradients are for atoms at rest. Vzz is the tensor's principal value of largest size, in 10²¹ V/m², and η its asymmetry. C_Q is the size of eQVzz/h, for ¹⁹¹Ir, which has spin 3/2 and Q = +816 mb (Stone, IAEA, INDC(NDS)-0833, 2021). A site's number counts its element's sites in the structure's order. None is given as a value, since a gradient at Ir didn't settle.", "The gradient at Ir1 didn't settle, since its Vzz of about −0.07 changes by 0.25 on a coarser mesh of k-points.", "At Ir2, Vzz = +1.30 along c and η = 0, so ¹⁹¹Ir has C_Q = 25.7 MHz and its NQR line at 12.8 MHz. A coarser mesh of k-points changes it by 19%.", "The gradient at Ir3 didn't settle, since its Vzz of about +0.31 changes by 0.10 on a coarser mesh of k-points.", "By Löwdin's projections, Ir2's d orbitals hold 7.86 electrons, and dxy + dx²−y² − (dxz + dyz)/2 − dz² is 0.00, with z along the axis of Vzz. These counts move charge from anions to cations, so they compare only between sites with like neighbours, and to about 0.03 electron. A positive imbalance makes Vzz more positive, but uneven p orbitals, which aren't counted, often outweigh it.", "Vzz at other sites: Ru −1.14.", "At another element's site that isn't called unsure, a coarser mesh of k-points may change the gradient by up to a quarter, or by 0.04 × 10²¹ V/m² where it is small.", "The remaining notes are on the crystal's structure and ground state.", "The crystal lies 14 meV per atom above another structure of this formula, one from Alexandria in space group Cmmm."]}, "run_times": {"this_property": ["r²SCAN single point with electric field gradients (6 atoms, 4,410 k-points, 800 eV cutoff): 38 s on 16 vCPUs (AMD EPYC).", "r²SCAN single point with electric field gradients (6 atoms, 2,312 k-points, 800 eV cutoff): 94 s on 4 vCPUs (AMD EPYC).", "r²SCAN single point (6 atoms, 972 k-points): 18 s on 4 vCPUs (AMD EPYC).", "Together these used 18 vCPU-minutes."]}}